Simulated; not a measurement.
{"formula": "Nb2RhS6", "space_group": "C2/m", "property": "Bader charges", "method": {"name": "r²SCAN+rVV10, with Bader's analysis of the density", "program": "our DFT code", "known_error": "In our tests on over 100 crystals, our DFT code's and VASP's mean charges of an element differed by 0.01 e in the median, and by about 0.3 e at most, in perchlorates, where our DFT code's match a calculation with all the electrons."}, "notes": ["Sites are numbered by element in the order of the structure's list, and are given only where an element's atoms differ by 0.05 e or more.", "A Bader charge is not an oxidation state: in a salt it's usually smaller, and in an alloy it also counts how the atoms share the space.", "Our own script averages the atoms' charges, and gives any maximum of the density on a bond between two like atoms of a non-metal or metalloid to those atoms.", "Electrons between the atoms, as in an electride, count as an atom's unless the density has a maximum there."], "structure": {"cell": {"a": 12.012, "b": 3.215, "c": 9.984, "beta": 116.4}, "sites": [["Rh", "2a", 0, 0, 0], ["Nb", "4i", 0.3168, 0, 0.7091], ["S", "4i", 0.0092, 0, 0.2364], ["S", "4i", 0.2148, 0, 0.1233], ["S", "4i", 0.3399, 0, 0.4605]], "relaxed_in": "r²SCAN+rVV10", "starting_structure": "a calculated one from the Alexandria database"}, "values": {"mean_charges_e": {"Rh": 0.32, "Nb": 1.9, "S": -0.69}, "charges_of_unlike_sites_e": {"S1": -0.64, "S2": -0.66, "S3": -0.76}, "mean_basin_volumes_Å3": {"Rh": 16.8, "Nb": 11.6, "S": 22.1}}, "ground_state": {"method": "r²SCAN+rVV10", "program": "our DFT code", "energy_above_hull_meV_per_atom": 57, "magnetic_order": "none"}, "run_times": {"this_property": ["Our DFT code, r²SCAN+rVV10 single point with Bader charges (9 atoms, 525 k-points): 13 s on 16 vCPUs (AMD EPYC)."]}}